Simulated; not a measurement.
{"formula": "Sr5Ga2Sb", "space_group": "I4/mcm", "property": "relaxed structure and formation energy", "method": {"name": "r²SCAN", "program": "dft", "known_error": "On alloys and other crystals with few anions or none in our tests, it missed measured formation enthalpies by 0.05 eV per atom and volumes by 1.5% on average. Its competing phases and elements may have used any of our builds. Put on one zero, their energies agreed within 0.13 meV per atom in nine of ten, but about one magnetic run in fifty ended in another state."}, "notes": ["A learned potential took the relaxation's first steps, and DFT finished it. No distortion of lower symmetry was looked for, except any that an order of spins or orbitals brings, so the crystal may be unstable against one.", "The values with spin–orbit coupling rest on a further run, with no atom moved and the spins started along c. All the others leave it out.", "The hull is built from a list of measured and predicted phases of these elements, in the same method. Most of those were relaxed by a learned potential and then loosely by DFT, which in a few left the potential's cell as it was.", "The states at the Fermi level are averaged over about 0.1 eV.", "A label such as Sr1 counts that element's sites, in the structure's order.", "The formation energy is relative to fcc Sr (ferromagnetic in r²SCAN, unlike the real metal; the moments lower that metal by about 8 meV per Sr atom), α-Ga and rhombohedral Sb.", "Our list of phases has no other structure of this formula, so none was compared."], "caution": "Some of these results are doubtful; see the notes after them.", "values": {"formation_energy_eV_per_atom": -0.66, "energy_above_hull_meV_per_atom": 3, "cohesive_energy_eV_per_atom": 2.81, "band_gap_eV": 0.0, "states_at_fermi_level_per_eV_per_atom": 0.39, "unenhanced_sommerfeld_coefficient_mJ_per_K2_per_mol_of_atoms": 0.91, "density_g_per_cm3": 4.14, "volume_Å3_per_atom": 35.06, "magnetic_order": "ferromagnetic", "kind_of_order_is_decided_in_this_method": false, "net_moment_μB_per_formula_unit": 2.3, "formation_energy_with_spin_orbit_eV_per_atom": -0.66, "band_gap_with_spin_orbit_eV": 0.0, "states_at_fermi_level_with_spin_orbit_per_eV_per_atom": 0.38, "dimensions_of_bonding": 3, "is_polar": false, "nearest_neighbours_Å": {"Ga–Ga": 2.58, "Sr–Ga": 3.29, "Sr–Sb": 3.57}, "neighbours": {"Sr1": "4 Ga at 3.46 Å, 8 Sr at 3.82 Å and 2 Sb at 3.88 Å", "Sr2": "3 Ga (2 at 3.29 and 1 at 3.40 Å), 2 Sb at 3.57 Å and 4 Sr (2 at 3.82, 1 at 3.84 and 1 at 4.21 Å)", "Ga": "1 Ga at 2.58 Å and 8 Sr (4 at 3.29, 2 at 3.40 and 2 at 3.46 Å)", "Sb": "10 Sr (8 at 3.57 and 2 at 3.88 Å)"}, "lowest_mixture_of_other_formulas": [{"formula": "Sr8Ga7", "space_group": "P2_13", "share_of_atoms": 0.536, "formation_energy_eV_per_atom": -0.481, "structure_is_from": "the Materials Project"}, {"formula": "Sr5Sb3", "space_group": "P6_3/mcm", "share_of_atoms": 0.333, "formation_energy_eV_per_atom": -1.216, "structure_is_from": "the Materials Project"}, {"formula": "Sr", "share_of_atoms": 0.131}], "energy_above_that_mixture_meV_per_atom": 3}, "structure": {"cell": {"a": 8.505, "c": 15.508}, "sites": [["Sr", "4c", 0, 0, 0], ["Sr", "16l", 0.1751, 0.6751, 0.1405], ["Ga", "8h", 0.3926, 0.8926, 0], ["Sb", "4a", 0, 0, 0.25]], "relaxed_in": "r²SCAN", "before_relaxation": {"source": "a calculated one from the Alexandria database", "space_group": "I4/mcm", "cell": {"a": 8.495, "c": 15.754}, "sites": [["Sr", "4c", 0, 0, 0], ["Sr", "16l", 0.1734, 0.6734, 0.1416], ["Ga", "8h", 0.3904, 0.8904, 0], ["Sb", "4a", 0, 0, 0.25]]}}, "notes_on_the_results": {"notes": ["The relaxed crystal is itself among the listed phases, one from Alexandria.", "The magnetic order is undecided, since the lowest states are too close to rank with confidence. DFT often gives a metal weak moments that the real one lacks, so this one's may not be real."]}, "run_times": {"relaxation_and_ground_state": ["The learned potential PET-MAD, first guess at the structure, which DFT may not use (16 atoms): 15 s on 4 vCPUs (AMD EPYC).", "r²SCAN single point, 2 runs (16 atoms): 13 s (75 k-points, light settings) and 19 s (16 k-points, spin-polarised) on 4 vCPUs (AMD EPYC).", "r²SCAN single point, 8 runs (spin-polarised, light settings): from 10 s (16 atoms, 75 k-points) to 49 s (32 atoms, 64 k-points) on 16 vCPUs (AMD EPYC), summing to 2.8 min.", "r²SCAN relaxation, 5 runs (16 atoms): from 12 s (75 k-points, 5 steps) to 26 s (75 k-points, spin-polarised, 7 steps) on 16 vCPUs (AMD EPYC), summing to 97 s.", "r²SCAN single point with band energies (16 atoms, 200 k-points, bands at 61 k-points, spin-polarised): 43 s on 16 vCPUs (AMD EPYC).", "r²SCAN single point with density of states (16 atoms, 32 k-points, 256-point k-mesh for the density of states, spin-polarised): 20 s on 16 vCPUs (AMD EPYC).", "r²SCAN+SOC single point with density of states (16 atoms, 32 k-points, 256-point k-mesh for the density of states): 58 s on 16 vCPUs (AMD EPYC).", "Together these used 1.8 vCPU-hours."]}}